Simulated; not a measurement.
{"step": "H2* → 2 H*", "covered_by": "(Cp)*, 4 in the cell, or 2.2 a nm²", "abbreviations": {"Cp": "cyclopentadienyl, C5H5"}, "face": "Ir(211)", "about": "Part of a network of reactions for the thermal atomic layer deposition of Ir on itself. The slab was cut from the crystal at rev-vdW-DF2's lattice (a = 3.859 Å), and is 8.5 Å thick, with its lowest 50% of atoms held. It has (111) terraces three atoms wide, between (100) steps. In rev-vdW-DF2's tests of this slab with Cl, CO and an adatom, a finer k-mesh than the energies' moved an energy of adsorption by up to 0.008 eV (0.4%), a wider cell (where the site was the same) by 0.009 eV (0.5%), and more held layers by 0.02 eV (1.2%), where the percentages are of those energies' mean size.", "method": "Plane-wave PAW DFT in our DFT code. rev-vdW-DF2 made the structures and vibrations, from starts that learned potentials proposed, and r²SCAN+rVV10, optB88-vdW and RPBE are single points on those structures. optB88-vdW is close kin to rev-vdW-DF2, so their agreement shows little. RPBE has no dispersion, so it binds large fragments too weakly, to the slab and to each other. A star marks what is adsorbed. Energies are electronic, with no zero-point energy unless they say so. PET-MAD ran with D3 dispersion. The slab is Ir120, with its lowest 60 atoms held, in a cell of 1.82 nm² by 25 Å, with a dipole correction. Its k-mesh is 2×2 shifted for structures and 2×2 shifted for energies, which are extrapolated from a Gaussian smearing of 0.2 eV. Each energy had a search for lower electronic states. rev-vdW-DF2's also tested for a magnet, and the other methods have spin only where it found one. In a bond or a structure the slab's atoms are marked (s) and the layer's (l), and z is from the slab's highest atom under the layer alone. Atoms count as bonded within 1.22 times the sum of their covalent radii plus 0.1 Å, and hollows of different stacking aren't told apart. Wavenumbers are with the slab held still, so by the reduced mass the stretch of a bond to one of its atoms is too low, by up to about half where that atom is much the lighter. The layer is held still too, so the stretch of a heavy atom's bond to one of its light atoms can be several times too low. The layer's copies are spectators, and whatever the equation names is added to them. Every structure has that same count, which stay whole on the slab but are arranged anew, and its energy is taken against the layer alone, as its own search arranged it, which needn't be the lowest way. What is added can squeeze the spectators into the rest of a small cell, which can cost more than on a wide face at this coverage. Only a metal atom that is added, bare or in a complex, may bond to spectators, and not if one of its ligands is their like. Any other bond to one counts as another species, and so as another step. Whether such a layer would form, or last at a process's temperature, isn't tested here. Each reactant and product is at its lowest found, in a cell of its own with the whole layer. But H2* was sought by landing the free molecule, so a lower form may lie behind a barrier. A path may pass through such a form, and the values still count from the given one.", "the_layer_alone_in_rev-vdW-DF2": {"copies_by_their_bonds": {"C to 1 Ir (×5)": 4}}, "search": "The learned potential PET-MAD began 18 scans and 40 guesses with the bonds half made, tried tops in 80 further arrangements of the spectators, and refined the lowest. DFT tried 3 of its lowest paths, and a lower one may exist. Moves between sites, of the spectators too, are taken to be faster than the step.", "known_errors": ["Against 15 barriers of small molecules on Ru, Rh, Ir and NiAl, derived from measurements (three are those of functionals that match molecular beams, one of them RPBE), the mean absolute error was 0.41 eV (46% of the mean size) in rev-vdW-DF2, 0.50 (55%) in r²SCAN+rVV10, 0.35 (39%) in optB88-vdW and 0.16 (18%) in RPBE. On average rev-vdW-DF2 put the 7 from the gas 0.56 eV (77%) too low, the 5 splittings on the surface 0.29 eV (31%) too low and the 3 recombinations 0.28 eV (22%) too high. In rev-vdW-DF2, 29 differences between them of over 0.2 eV (0.87 on average) were 58% off, and 86% had the right sign. So rev-vdW-DF2 missed our pass mark (0.2 eV and 25%, with differences under 50% off and 85% right in sign). RPBE met it. Trends between faces are barely tested. No measured case had a halogen, a precursor or a large ligand, or was on Mo or a silicide.", "That check is of clean faces. Among spectators only two values were checked, water's binding among O on Ru and CO's barrier to burning among O on Rh (with 0.44 of a layer, against the measured 0.5), and the mean absolute error was 0.18 eV (20% of the mean size) in rev-vdW-DF2, 0.33 (37%) in r²SCAN+rVV10, 0.18 (21%) in optB88-vdW and 0.27 (30%) in RPBE. These are too few for a pass.", "A lower arrangement may exist. A fragment that is no step's reactant has seldom had such a start.", "Of 161 random states and tops on covered faces, a search twice as long from another seed found one lower by over 0.1 eV for 29 (18%), by 1.12 eV at most, and only a higher one for 25. It found one for 1 of the 2 that had none.", "In 14 random cases with no spin in the narrower cells, VASP's r²SCAN+rVV10 gave the saddles' heights over their two ends within 0.008 eV of this program's on average (1.0% of their mean size), and 0.04 eV at worst."], "outcome": "The top is a saddle that was converged on DFT's forces, with a negative curvature along its mode. DFT relaxations from its two sides gave the structures before and after it. Those could stop at 0.05 eV/Å, so either may be a shelf and no true minimum. The saddle's mode hardly changes the reacting H–H distance, so it's mainly another motion, such as a turn, a slide or an approach to the slab.", "top_above_the_reactants_eV": {"covered": {"rev-vdW-DF2": 0.11, "r²SCAN+rVV10": 0.06, "optB88-vdW": 0.11, "RPBE": 0.21, "range": "0.15 eV, 122% of their mean size (0.05 eV without RPBE)"}}, "top_above_the_free_molecule_eV": {"covered": {"rev-vdW-DF2": -0.02, "r²SCAN+rVV10": -0.07, "optB88-vdW": -0.05, "RPBE": 0.21, "range": "0.28 eV, of values near zero (0.05 eV without RPBE)", "signs": "differ, but only by RPBE's"}, "clean": {"rev-vdW-DF2": 0.04, "r²SCAN+rVV10": -0.03, "optB88-vdW": 0.04, "RPBE": 0.24}}, "top_above_the_products_eV": {"covered": {"rev-vdW-DF2": 1.14, "r²SCAN+rVV10": 1.31, "optB88-vdW": 1.12, "RPBE": 1.11, "range": "0.20 eV, 17% of their mean size (0.19 eV without RPBE)"}, "clean": {"rev-vdW-DF2": 1.58, "r²SCAN+rVV10": 1.8, "optB88-vdW": 1.47, "RPBE": 1.54}}, "reaction_energy_eV": {"covered": {"rev-vdW-DF2": -1.04, "r²SCAN+rVV10": -1.25, "optB88-vdW": -1.01, "RPBE": -0.9, "range": "0.35 eV, 33% of their mean size (0.24 eV without RPBE)", "signs": "agree"}}, "rise_of_the_top_from_the_clean_face_eV": {"rev-vdW-DF2": -0.06, "r²SCAN+rVV10": -0.03, "optB88-vdW": -0.09, "RPBE": -0.03, "range": "0.06 eV, of values near zero (0.06 eV without RPBE)", "signs": "too near zero to tell"}, "rates": {"about": "By transition-state theory, at kT/h over the highest in free energy of the top and the two sides, with no tunnelling, diffusion or count of equivalent paths. Where two fragments meet, a constant is per site, and is to be multiplied by both coverages. The adsorbate's atoms vibrate harmonically on a rigid slab, with imaginary modes and those under 50 cm⁻¹ raised to that, which understates the entropy of what is loosely bound. They leave out the layer's own vibrations and the entropy of its arrangements.", "°C": [200, 300, 400], "forward": {"rev-vdW-DF2_zero_point_change_to_the_top_eV": -0.01, "rev-vdW-DF2_prefactor_over_the_top_at_300_°C_per_s": "1.1e+12", "log10_rate_constant_per_s": {"rev-vdW-DF2": [11.0, 11.2, 11.3], "r²SCAN+rVV10": [11.5, 11.6, 11.6], "optB88-vdW": [11.0, 11.2, 11.3], "RPBE": [9.9, 10.3, 10.5], "range": [1.6, 1.3, 1.1], "range_without_RPBE": [0.5, 0.4, 0.3]}}, "backward": {"rev-vdW-DF2_zero_point_change_to_the_top_eV": -0.03, "rev-vdW-DF2_prefactor_over_the_top_at_300_°C_per_s": "1.7e+13", "log10_rate_constant_per_s": {"rev-vdW-DF2": [1.3, 3.4, 5.0], "r²SCAN+rVV10": [-0.5, 2.0, 3.7], "optB88-vdW": [1.5, 3.7, 5.2], "RPBE": [1.6, 3.7, 5.2], "range": [2.1, 1.7, 1.5], "range_without_RPBE": [2.0, 1.7, 1.5]}}, "from_the_gas": {"about": "Of an ideal gas that is trapped at every collision, and then either leaves or takes this step, on 15 sites a nm². It assumes a free way to where the path begins, which may be a ready hole in the layer, so the real chance may be orders of magnitude lower.", "collisions_per_site_and_s_at_10_Pa": [57000.0, 52000.0, 48000.0], "log10_chance_per_collision_if_the_way_in_is_free": {"rev-vdW-DF2": [-1.1, -1.0, -1.0], "r²SCAN+rVV10": [-0.7, -0.7, -0.7], "optB88-vdW": [-0.9, -0.8, -0.8], "RPBE": [-3.6, -3.0, -2.6], "range": [2.9, 2.3, 1.9], "range_without_RPBE": [0.4, 0.3, 0.3]}}}, "in_rev-vdW-DF2": {"apart": {"H2*": "it lies clear of the slab", "H*": "H to 1 Ir"}, "along_the_path": {"before": {"eV_against_the_top_on_the_structures_mesh": -0.02, "parting_H1–H2_Å": 0.76, "bonded": "no bond to the slab"}, "top": {"eV_against_the_top_on_the_structures_mesh": 0.0, "parting_H1–H2_Å": 0.78, "bonded": "no bond to the slab"}, "after": {"eV_against_the_top_on_the_structures_mesh": -1.0, "parting_H1–H2_Å": 1.89, "bonded": "H to 1 Ir (×2)"}}, "at_the_top": {"bonds_to_the_slab_Å": "none, and the nearest contact is 2.16 Å", "own_bonds_Å": {"H1–H2": 0.78}, "bader_charge_e": -0.02, "bader_charges_e": {"H1": -0.01, "H2": -0.01}, "work_function_eV": {"the_layer_alone": 3.96, "with_it": 3.96}, "wavenumbers_cm-1": "274i 130 335 362 462 3782", "to_the_nearest_spectators_Å": ["H1–H(l) 2.37", "H2–H(l) 2.54", "H1–H(l) 3.57"], "structure_Å": "H1 0.00 0.00 1.96; H2 -0.35 -0.26 2.60; H(l) 1.26 -1.99 2.24; H(l) -2.33 1.23 2.07; H(l) 3.45 -0.91 1.87"}}, "notes": ["Some of the clean face's values are from a cell of another width.", "On the clean face, the saddle's mode hardly changes the reacting H–H distance, so it's mainly another motion, such as a turn, a slide or an approach to the slab."], "doubts": ["The barrier to getting through the layer from the gas has no estimate here, and may be what limits this step.", "Some of these results are doubtful; see the notes after them."], "notes_on_the_results": {"doubts": ["On PET-MAD 10 of 56 starts of H2* broke up, so it may split where it reaches the slab, as most of those starts put it in a ready hole in the layer. Its state is only the lowest that stayed whole."]}, "run_times": ["a search for a fragment's layers with the learned potential PET-MAD (220 atoms): 7,544 s on 16 vCPUs (AMD EPYC).", "anneals by molecular dynamics, and relaxations with a learned potential, and not DFT (160 atoms): 111 s on one shared H100.", "relaxations with a learned potential, and not DFT (160 atoms): 2 s on one shared H100.", "rev-vdW-DF2 relaxation of a slab in our DFT code, 4 runs (160 atoms): 820 to 1,022 s each on 16 vCPUs (AMD EPYC, Intel Xeon).", "rev-vdW-DF2 single point on a slab in our DFT code, with a search for lower electronic states, 4 runs (160 to 162 atoms): 91 to 1,377 s each on 16 vCPUs (AMD EPYC, Intel Xeon).", "a search for a fragment's poses with the learned potential PET-MAD (122 atoms): 395 s on 16 vCPUs (AMD EPYC).", "a search for a step's saddles with the learned potential PET-MAD, 2 runs (122 to 162 atoms): 1,055 to 3,293 s each on 16 vCPUs (Intel Xeon).", "a search for a fragment's poses among spectators with the learned potential PET-MAD (162 atoms): 480 s on 16 vCPUs (AMD EPYC).", "rev-vdW-DF2 search for a saddle and its ends in our DFT code, with the learned potential PET-MAD choosing the steps (162 atoms): 10,492 s on 16 vCPUs (Intel Xeon).", "r²SCAN+rVV10 single point on a slab in our DFT code, with a search for lower electronic states, 2 runs (160 to 162 atoms): 249 to 277 s each on 16 vCPUs (AMD EPYC).", "optB88-vdW single point on a slab in our DFT code, with a search for lower electronic states, 2 runs (160 to 162 atoms): 146 to 251 s each on 16 vCPUs (Intel Xeon).", "RPBE single point on a slab in our DFT code, with a search for lower electronic states, 2 runs (160 to 162 atoms): 147 to 197 s each on 16 vCPUs (Intel Xeon).", "rev-vdW-DF2 force constants of an adsorbate by finite differences in our DFT code (162 atoms): 417 s on 16 vCPUs (AMD EPYC)."]}